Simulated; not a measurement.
{"formula": "La2Pd3Ga4Sn", "space_group": "P-4m2", "property": "plasma frequency and Fermi velocity", "method": {"name": "r²SCAN", "program": "The DFT code and BoltzTraP2 26.3.1", "known_error": "In our tests on 28 metals, its plasma frequencies missed the measured ones by 13% in the median and were mostly too high, most of all in the magnets Fe and FeSn, at 1.7 and 2.6 times the measured."}, "notes": ["BoltzTraP2 interpolated the bands from 252 irreducible k-points. The sums over the Fermi surface are at 300 K, without spin–orbit coupling. The plasma frequency is Drude's, unscreened. All electrons are taken to have one mean free path λ, which isn't calculated. Correlations that make electrons heavier are left out."], "values": {"plasma_frequency_eV": 4.07, "rms_fermi_velocity_1e5_m_per_s": 4.96, "resistivity_times_mean_free_path_1e-16_ohm_m2": 15.8, "lowest_plasma_frequency_eV": 2.29, "highest_plasma_frequency_eV": 4.72, "resistivity_times_mean_free_path_along_best_axis_1e-16_ohm_m2": 12.0, "resistivity_times_mean_free_path_along_worst_axis_1e-16_ohm_m2": 42.9}, "structure": {"cell": {"a": 4.354, "c": 10.78}, "sites": [["La", "2g", 0, 0.5, 0.2634], ["Pd", "1a", 0, 0, 0], ["Pd", "2g", 0, 0.5, 0.6218], ["Ga", "1c", 0.5, 0.5, 0.5], ["Ga", "1d", 0, 0, 0.5], ["Ga", "2g", 0, 0.5, 0.8504], ["Sn", "1b", 0.5, 0.5, 0]], "relaxed_in": "r²SCAN", "starting_structure": "a calculated one from the Alexandria database"}, "ground_state": {"method": "r²SCAN", "program": "dft", "energy_above_hull_meV_per_atom": 37, "magnetic_order": "none"}, "notes_on_the_results": {"notes": ["The plasma frequency is 4.72 eV in the ab plane and 2.29 along c, with a root mean square of 4.07. On their own k-mesh, these sums have 0.53 states per eV and atom at the Fermi level.", "The resistivity times λ is 12.0 × 10⁻¹⁶ Ω m² in the ab plane and 42.9 along c, with a harmonic mean of 15.8."]}, "run_times": {"this_property": ["r²SCAN single point with band energies (10 atoms, 256 k-points, bands at 50 k-points): 29 s on 4 vCPUs (AMD EPYC).", "r²SCAN single point with band energies, 4 runs (10 atoms, 256 k-points): from 15 s (bands at 105 k-points) to 31 s (bands at 320 k-points) on 16 vCPUs (AMD EPYC), summing to 95 s.", "BoltzTraP2, band interpolation and Boltzmann transport, 3 runs (10 atoms, 7 bands): from 3 s (50 irreducible k-points) to 6 s (252 irreducible k-points) on 4 vCPUs (Intel Xeon), summing to 12 s.", "Together these used 28 vCPU-minutes."]}}